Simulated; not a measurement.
{"formula": "ScRh4PdGa2", "space_group": "P4/mmm", "property": "magnetocrystalline anisotropy and orbital moments", "method": {"name": "r²SCAN with spin–orbit coupling, in the projected form, by second variation, summed by tetrahedra, without the spins' canting", "program": "dft", "known_error": "On 20 ferromagnetic metals in our tests, given their measured structures and orders, it had the measured easy direction for 16 and the anisotropy constant within a factor of two for 10, but another order can reverse its sign. r²SCAN has no unique form for spins that can tilt. On 60 random magnets with small cells, in the DFT code but with smearing, older PAW data and coarser k-meshes, the spin–orbit part in its multicollinear form, which we trust less, differed from the projected form's by a median of 21%, and had the other sign for 6."}, "notes": ["The anisotropy is for 0 K, and includes the dipolar energy. We haven't tested the orbital moments against measurements."], "caution": "The crystal's structure or ground state is in some doubt; see the notes after the results.", "values": {"anisotropy_constant_MJ_per_m3": 0.35, "anisotropy_energy_meV_per_magnetic_atom": 0.05, "easy_axis": "c", "direction_is_clear_of_the_k_point_error": true, "spin_magnetisation_T": 0.13, "orbital_moments_μB": {"spins along c": {"Rh": 0.023, "Pd": 0.038}, "spins along a": {"Rh": 0.019, "Pd": 0.036}}}, "structure": {"cell": {"a": 4.352, "c": 6.103}, "sites": [["Sc", "1a", 0, 0, 0], ["Rh", "4i", 0, 0.5, 0.2542], ["Pd", "1d", 0.5, 0.5, 0.5], ["Ga", "1b", 0, 0, 0.5], ["Ga", "1c", 0.5, 0.5, 0]], "relaxed_in": "r²SCAN", "starting_structure": "a calculated one from the Open Quantum Materials Database"}, "ground_state": {"method": "r²SCAN", "program": "dft", "energy_above_hull_meV_per_atom": 80, "magnetic_order": "ferromagnetic"}, "notes_on_the_results": {"notes": ["Spin–orbit coupling is added to the collinear state by second variation. In r²SCAN the spin moments within atomic spheres are Sc −0.05, Rh 0.29, Pd 0.28 μB. The magnetic atoms are taken to be those of Rh and Pd.", "The easy axis is c. Spins at right angles to it, along a, cost 0.050 meV per magnetic atom more, so K = 0.347 MJ/m³, to within about 0.076 from the k-points and how they are summed.", "In meV per magnetic atom, the energy along a less that along c is made of +0.072 from spin–orbit coupling in second variation with smearing, −0.022 from removing the smearing and +0.000 from the dipolar fields between the atoms (without a sample's shape). Half the change in each element's spin–orbit energy is Sc +0.000, Rh +0.090, Pd −0.022, Ga +0.002. That splits what two elements cause together equally between them, and would add up to the first part if second order were exact.", "Orbital moments are means over a site's atoms, projected on orthogonalised (Löwdin) atomic orbitals, in second variation, and positive where parallel to the atom's spin.", "The anisotropy field 2|K|/M would be 6.9 T and the hardness 5.27, but no field, magnetic hardness or energy product is given as a value where μ₀M is under 0.2 T.", "The dipolar part is summed over the spin density of the run without spin–orbit coupling. It leaves out each atom's field on itself, taking an atom to be all the points that lie nearest to it.", "In its projected form, r²SCAN sees the spin density only along the direction that is being tested, so a tilt of the spins away from that direction has no exchange field. Symmetry lets the spins cant when they lie along some of these directions. The projected form leaves out the energy of that canting, which can exceed the whole anisotropy, and reverse its sign.", "The finest k-mesh has 11,664 points. The directions' energies are summed on it by tetrahedra, which have no smearing but converge more slowly with the k-mesh. The density, the spin and orbital moments and the elements' shares have a Gaussian smearing of 0.1 eV. The PAW data and the cutoff, of 495 eV, are the defaults of the DFT code.", "The remaining notes are on the crystal's structure and ground state.", "DFT often gives a metal weak moments that the real one lacks, so this one's may not be real."]}, "run_times": {"this_property": ["r²SCAN single point (8 atoms, 432 k-points, spin-polarised): 41 s on 4 vCPUs (Intel Xeon).", "NumPy and SciPy, dipolar sum over the spin density: 6 s on 4 vCPUs (Intel Xeon).", "r²SCAN single point with force-theorem magnetic anisotropy, continued from the converged state, 2 runs (8 atoms, 432 k-points, spin-polarised): 5.6 min (3,456-point k-mesh for the non-self-consistent bands) and 10 min (11,664-point k-mesh for the non-self-consistent bands) on 4 vCPUs (Intel Xeon).", "Together these used 66 vCPU-minutes."]}}